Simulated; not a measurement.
{"formula": "RuRh2Pt2", "space_group": "Immm", "property": "Bader charges", "method": {"name": "r²SCAN, with Bader's analysis of the density", "program": "our DFT code", "known_error": "In our tests on over 100 crystals, our DFT code's and VASP's mean charges of an element differed by 0.01 e in the median, and by about 0.3 e at most, in perchlorates, where our DFT code's match a calculation with all the electrons."}, "notes": ["A Bader charge is not an oxidation state: in a salt it's usually smaller, and in an alloy it also counts how the atoms share the space.", "Our own script averages the atoms' charges, and gives any maximum of the density on a bond between two like atoms of a non-metal or metalloid to those atoms.", "Electrons between the atoms, as in an electride, count as an atom's unless the density has a maximum there.", "The values leave out spin–orbit coupling."], "structure": {"cell": {"a": 2.716, "b": 3.842, "c": 13.703}, "sites": [["Ru", "2a", 0, 0, 0], ["Rh", "4i", 0, 0, 0.4052], ["Pt", "4i", 0, 0, 0.197]], "relaxed_in": "r²SCAN", "starting_structure": "a calculated one from the Alexandria database"}, "values": {"mean_charges_e": {"Ru": 0.27, "Rh": 0.06, "Pt": -0.19}, "mean_basin_volumes_Å3": {"Ru": 13.4, "Rh": 13.5, "Pt": 15.5}}, "ground_state": {"method": "r²SCAN", "program": "our DFT code", "energy_above_hull_meV_per_atom": 27, "magnetic_order": "none"}, "run_times": {"this_property": ["Our DFT code, r²SCAN single point with Bader charges (5 atoms, 1,280 k-points): 22 s on 4 vCPUs (AMD EPYC)."]}}